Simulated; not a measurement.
{"formula": "CaBO2(OH)", "space_group": "P2_1/c", "property": "lattice thermal conductivity", "of": {"temperature_K": 600}, "method": {"name": "the phonons' Boltzmann equation with three-phonon, four-phonon and isotope scattering, and wave-like tunnelling between branches, on forces from r²SCAN", "program": "The DFT code, phono3py 4.13 and FourPhonon 1.3, with our own scripts for the force constants", "known_error": "In our test of r²SCAN near 300 K on 7 crystals with such strongly damped phonons, it was typically a factor of 1.4 from the measured value, and mostly too low. None of those was a metal or a magnet, or held hydrogen."}, "notes": ["The crystal is taken as perfectly ordered, and any mixing of its elements on one kind of site, as in a solid solution, would usually lower the conductivity, and greatly if their masses differ widely.", "The conductivity is a mean over directions, for the perfect lattice as it is at 0 K, whether or not that survives to this temperature.", "The force constants were fitted to the forces in 70 randomly displaced supercells, with Born charges found by perturbation theory with r²SCAN.", "The strongest bonds set the cubic forces' share, which says little of a loosely held atom.", "The carriers' medians are weighted by the heat that each mode carries, and that of the free path needn't be the product of the other two. These medians follow whichever modes still carry the heat, so more scattering can raise them.", "Branches are counted from the lowest at each wavevector.", "The phonons' mesh has 275 wavevectors, and a listed mode's share of the heat is that of all its equivalent wavevectors together. The modes nearest Γ also stand for the longer waves that the mesh misses, so their shares, and those of the lowest frequencies, depend on the mesh. The four-phonon rates are sampled at random, so the lifetime and share of a mode that is scattered mostly that way can be far off.", "Tunnelling between branches is in the conductivity, and is left out of the shares of the heat and of the medians.", "Hydrogen's zero-point motion is large, and its effect on the force constants is left out. In our test, r²SCAN gave LiH 1.5 times its measured conductivity, and NaH 3 times a pressed pellet's.", "An element's sites are numbered in the order in which the structure lists them.", "Wavevectors q are in the reciprocal axes of the conventional cell.", "The remaining notes are on the crystal's structure and ground state.", "The gap in r²SCAN is typically 20 to 30% too narrow, by our tests."], "caution": "Some of these results are doubtful; see the notes after them.", "values": {"conductivity_W_per_m_K": 2.8, "conductivity_by_axis_W_per_m_K": {"a": 2.8, "b": 2.7, "c": 2.4}, "principal_conductivities_W_per_m_K": [2.2, 2.7, 3.5], "isotopically_pure_conductivity_W_per_m_K": 2.8, "conductivity_in_100_nm_grains_W_per_m_K": 2.5, "conductivity_by_axis_within_one_100_nm_grain_W_per_m_K": {"a": 2.5, "b": 2.3, "c": 2.2}, "frequency_below_which_heat_is_carried_in_100_nm_grains_cm-1": {"50%": 84, "90%": 230}, "percent_of_heat_by_the_lowest_three_branches_in_100_nm_grains": 61, "lattice_thermal_diffusivity_mm2_per_s": 0.91, "isochoric_heat_capacity_MJ_per_m3_K": 3.03, "heat_carriers": {"median_free_path_nm": 9.5, "median_speed_km_per_s": 3.4, "median_lifetime_ps": 2.4, "percent_of_heat_capacity_that_carries_half_the_heat": 0.87}, "frequency_below_which_heat_is_carried_cm-1": {"50%": 75, "90%": 223}, "percent_of_heat_by_frequency_cm-1": {"0 to 50": 22, "50 to 100": 42, "100 to 150": 12, "150 to 200": 10, "200 to 250": 7, "250 to 300": 2, "over 300": 5}, "percent_of_heat_by_branch": {"1": 25, "2": 22, "3": 19, "4": 5, "5": 2, "6": 1, "7 to 72": 27}, "modes_that_carry_the_most_heat": [{"branch": 3, "at": "q = (0, 1/5, 0)", "equivalent_wavevectors": 2, "frequency_cm-1": 60, "speed_km_per_s": 8.3, "lifetime_ps": 7.8, "percent_of_heat": 4.7}, {"branch": 3, "at": "q = (1/11, 0, 0)", "equivalent_wavevectors": 2, "frequency_cm-1": 60, "speed_km_per_s": 6.5, "lifetime_ps": 5.5, "percent_of_heat": 2.7}, {"branch": 2, "at": "q = (1/11, 1/5, 0)", "equivalent_wavevectors": 4, "frequency_cm-1": 51, "speed_km_per_s": 4.3, "lifetime_ps": 7.4, "percent_of_heat": 2.6}, {"branch": 2, "at": "q = (1/11, 1/5, −1/5)", "equivalent_wavevectors": 4, "frequency_cm-1": 49, "speed_km_per_s": 3.9, "lifetime_ps": 7.7, "percent_of_heat": 2.2}, {"branch": 1, "at": "q = (1/11, 1/5, 0)", "equivalent_wavevectors": 4, "frequency_cm-1": 45, "speed_km_per_s": 4.1, "lifetime_ps": 6.9, "percent_of_heat": 2.2}, {"branch": 1, "at": "q = (0, 0, 1/5)", "equivalent_wavevectors": 2, "frequency_cm-1": 28, "speed_km_per_s": 4.2, "lifetime_ps": 10.0, "percent_of_heat": 2.0}, {"branch": 3, "at": "q = (0, 0, 1/5)", "equivalent_wavevectors": 2, "frequency_cm-1": 60, "speed_km_per_s": 6.8, "lifetime_ps": 3.6, "percent_of_heat": 1.9}, {"branch": 2, "at": "q = (1/11, 0, 0)", "equivalent_wavevectors": 2, "frequency_cm-1": 38, "speed_km_per_s": 4.1, "lifetime_ps": 9.0, "percent_of_heat": 1.8}], "heat_capacity_weighted_anharmonic_linewidth_percent_of_frequency": 5.4, "that_linewidth_without_four_phonon_scattering_percent": 2.9, "cubic_forces_at_classical_thermal_displacements_percent_of_harmonic": 21, "four_phonon_percent_of_heat_carrying_phonons_scattering": 29, "tunnelling_percent_of_conductivity": 28}, "structure": {"cell": {"a": 3.549, "b": 9.538, "c": 8.035, "beta": 110.96}, "sites": [["Ca", "4e", 0.0787, 0.0073, 0.2881], ["H", "4e", 0.2032, 0.7379, 0.6481], ["B", "4e", 0.2886, 0.2369, 0.0748], ["O", "4e", -0.0085, 0.1679, 0.9318], ["O", "4e", 0.3104, 0.1204, 0.5738], ["O", "4e", 0.4793, 0.6534, 0.2903]], "relaxed_in": "r²SCAN", "starting_structure": "a calculated one from the Materials Project"}, "ground_state": {"method": "r²SCAN", "program": "dft", "energy_above_hull_meV_per_atom": 0, "magnetic_order": "none"}, "notes_on_the_results": {"notes": ["The direction of the lowest principal value lies 26° from c.", "The conductivity would be 39% higher without four-phonon scattering, and unchanged in the relaxation-time approximation.", "Our own correction for the longest sound waves, which phono3py's mesh samples poorly, gives 11% of the conductivity.", "The grains' walls are taken to scatter every phonon. The conductivity in grains includes 0.77 W/(m K) of tunnelling, which was calculated again with the walls' scattering added to the modes' widths. The values by axis within one grain include tunnelling.", "Tunnelling isn't calculated again for the mean values without four-phonon scattering and with one isotope of each element, but is held at 0.76 W/(m K).", "By the fitted force constants, the lowest optical mode at Γ is 76 cm⁻¹, moving the atoms mostly along a, with 50% of its kinetic energy on Ca and 49% on O (20% on O3 and 18% on O2); and the lowest mode of the waves that double the cell, at q = (0, 1/2, 0), is 51 cm⁻¹, moving the atoms mostly along a, with 49% of its kinetic energy on O (17% on O3 and 16% on O2) and 43% on Ca. A mode can be low because its atoms are heavy, so these shares needn't show which atom is held most loosely.", "At 600 K its phonons are strongly damped. Heat then also shifts their frequencies, which is left out, and can change the value by a third or more.", "A separate calculation of its harmonic spectrum, by frozen waves, found no imaginary mode at its own wavevectors.", "The remaining notes are on the crystal's structure and ground state.", "Learned potentials relaxed some other structures of this formula and put them higher, and DFT didn't calculate them, so one may still be lower."]}, "run_times": {"this_property": ["Drawing of randomly displaced supercells: 3 s on 4 vCPUs (AMD EPYC).", "r²SCAN single point, 72 runs: from 6 s (96 atoms, 4 k-points) to 22 s (120 atoms, 8 k-points) on 16 vCPUs (AMD EPYC), summing to 12 min.", "r²SCAN single point, 2 runs (72 atoms, 4 k-points): 13 to 15 s each on 4 vCPUs (AMD EPYC).", "r²SCAN DFPT permittivity and Born charges with their ground state (24 atoms, 40 k-points, further k-points of its own for the field's response): 15 s on 16 vCPUs (AMD EPYC).", "phono3py and FourPhonon, phonon Boltzmann transport with three-phonon scattering and randomly sampled four-phonon processes, after a fit of force constants to given forces (24 atoms, 275 three-phonon q-points): 6.8 min on 16 vCPUs (Intel Xeon).", "Together these used 5.2 vCPU-hours."]}}